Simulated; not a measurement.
{"material": "Rh(001) on MoN(10−11) (δ-MoN structure)", "family": "metal films on conducting carbides and nitrides", "design": {"metal": "Rh(001)", "substrate": "MoN(10-11)"}, "interface": "Rh(001) on MoN(10−11) (δ-MoN structure)", "metal_structure": "fcc", "model": "A clean film on a clean face, at 0 K. It is strained to a common cell with at least six of its atoms to a layer, and never to a smaller one or a multiple of that, even where the two lattices match, so it usually meets the face at many different sites. The work of adhesion is the work to part them, or twice the metal's surface energy if that is less. The contact angle follows from it by the Young–Dupré equation.", "method": "r²SCAN+rVV10 with PAW at 450 eV, in the DFT code. The learned potential PET-MAD searched for the face's reconstruction and the film's placing, and DFT relaxed the lowest that it found, with the ceramic's lower half held and the film's outer layers rigid. There is no dipole correction. Each material's crystal and surface energy, and an insulator's band edges, were calculated once beforehand, and aren't among this design's timed runs.", "check_against_measurements": {"summary": "The work of adhesion was compared with published wetting, mostly read at second hand (Samsonov 1980, Xiao 1996, Nicholas 1998, Frage 2002, and others). Nearly all is of liquid drops, whose works were divided by 0.78, the median ratio of the liquids' measured tensions to the calculated surface energies. Only six pairs on these crystals were scored, too few for a verdict. Changes between Ag, Cu, Co and Ni on TiN were 0.89 J/m² off, against 1.68 for predicting none. The one change of substrate was 2.7 J/m² off, against a single doubtful angle for Co on ZrN, so the least change is supported only for a change of metal. On TiN and TiC, Ag, Cu, Co and Sn came out 0.5 to 1.2 J/m² too high. Pairs that reacted in the laboratory or were disputed were left out, though some are allowed here, such as Co on TiC. The angle was not scored, and the height is unchecked. Those six are all on the rock salt structure. Two that were found later, Cu on Mo₂C and Ag on Ti₂SnC, were missed by 0.1 and 0.2 J/m². The second was calculated to wet fully, so its value is just twice silver's surface energy. The other structures are unchecked, as are films of Sb, Bi and compounds.", "properties": {"work of adhesion": {"bar": "missed, with an error in a change of 1.30 J/m² where at most 0.45 was allowed, on 4 independent changes where 8 were needed", "least_change_taken_as_resolved": "1.5 J/m²"}}}, "work_of_adhesion_J_per_m2": 4.37, "work_to_part_J_per_m2": 4.37, "work_to_part_before_sides_relax_J_per_m2": 5.08, "work_to_part_by_PET_MAD_J_per_m2": 3.29, "contact_angle_degrees": 65, "metal_surface_energy_J_per_m2": 3.08, "ceramic_surface_energy_mean_of_both_faces_J_per_m2": 2.66, "first_layer_above_highest_ceramic_atom_angstrom": 1.89, "first_layer_to_nearest_ceramic_atom": {"Rh–N": {"least_angstrom": 2.0, "mean_angstrom": 2.53}, "Rh–Mo": {"least_angstrom": 2.59, "mean_angstrom": 2.65}}, "in_the_top_angstrom_of_a_cell_of_the_bare_face": "4 N and 4 Mo", "area_angstrom2": 42.9, "film_principal_strains": [0.0597, -0.059], "angle_as_laid_between_film_shortest_in_plane_bond_and_face_shortest_repeat_degrees": 27.7, "k_mesh": [5, 4, 1], "crystals": ["MoN is indexed in P63mc, with a = 5.723 Å, c = 5.630 Å, as DFT relaxed it. It started from the Crystallography Open Database's entry 1532798, which PET-MAD relaxed first."], "structure_relaxed_by_PET_MAD": {"cell_angstrom": [[-2.04, 5.347, 0.0], [-8.028, 0.0, 0.0], [0.0, 0.0, 28.527]], "elements": ["N", "N", "Mo", "Mo", "Mo", "Mo", "N", "N", "N", "N", "Mo", "Mo", "Mo", "Mo", "N", "N", "N", "N", "Mo", "Mo", "Mo", "Mo", "N", "N", "N", "N", "Mo", "Mo", "Mo", "Mo", "N", "N", "N", "N", "Mo", "Mo", "Mo", "Mo", "N", "N", "N", "N", "Mo", "Mo", "Mo", "Mo", "N", "N", "Rh", "Rh", "Rh", "Rh", "Rh", "Rh", "Rh", "Rh", "Rh", "Rh", "Rh", "Rh", "Rh", "Rh", "Rh", "Rh", "Rh", "Rh", "Rh", "Rh", "Rh", "Rh", "Rh", "Rh"], "positions_angstrom": [[-5.031, 4.206, 5.5], [-4.025, 1.526, 5.52], [-1.941, 2.321, 5.948], [-6.871, 5.025, 5.96], [-5.856, 2.369, 5.959], [-2.977, 4.99, 5.964], [-6.966, 0.403, 6.04], [-7.997, 3.076, 6.036], [-1.997, 0.79, 7.403], [-3.0, 3.429, 7.4], [-5.073, 4.184, 7.582], [-9.062, 4.22, 7.509], [-8.029, 1.51, 7.502], [-4.049, 1.525, 7.6], [-6.006, 2.297, 8.037], [-7.023, 4.98, 8.037], [-8.805, 2.761, 9.15], [-7.881, 0.061, 9.165], [-5.819, 0.828, 9.644], [-2.784, 3.406, 9.602], [-1.848, 0.952, 9.602], [-6.798, 3.532, 9.653], [-4.776, 4.304, 9.768], [-3.882, 1.582, 9.885], [-7.954, 4.615, 11.139], [-6.901, 1.973, 11.126], [-8.943, 2.662, 11.312], [-4.934, 2.794, 11.318], [-5.914, 5.32, 11.317], [-7.963, 0.102, 11.316], [-1.919, 0.811, 11.801], [-2.893, 3.502, 11.751], [-4.708, 1.273, 12.869], [-5.795, 3.893, 12.991], [-3.725, 4.63, 13.436], [-6.709, 1.901, 13.302], [-7.789, 4.771, 13.322], [-2.729, 2.111, 13.422], [-8.728, 2.796, 13.536], [-7.764, 0.075, 13.571], [-3.826, 3.157, 14.962], [-2.718, 0.506, 14.774], [-4.785, 1.119, 15.052], [-0.788, 1.276, 15.062], [-1.784, 3.864, 15.154], [-5.868, 3.98, 15.176], [-7.801, 4.666, 15.393], [-6.703, 2.039, 15.364], [-11.923, 3.771, 17.066], [-9.87, 2.115, 17.33], [-10.07, 5.618, 17.303], [-15.989, 3.976, 17.293], [-14.035, 2.061, 17.248], [-13.911, 5.68, 17.388], [-11.941, 5.573, 19.173], [-9.888, 3.879, 19.246], [-7.942, 2.102, 19.2], [-15.927, 5.685, 19.237], [-13.955, 3.837, 19.22], [-11.918, 2.148, 19.208], [-11.928, 3.873, 21.133], [-9.91, 2.091, 21.133], [-9.932, 5.656, 21.133], [-15.942, 3.873, 21.133], [-13.924, 2.091, 21.133], [-13.946, 5.656, 21.133], [-11.939, 5.656, 23.027], [-9.921, 3.873, 23.027], [-7.903, 2.091, 23.027], [-15.953, 5.656, 23.027], [-13.935, 3.873, 23.027], [-11.917, 2.091, 23.027]]}, "structure_relaxed_by_DFT": {"cell_angstrom": [[-2.04, 5.347, 0.0], [-8.028, 0.0, 0.0], [0.0, 0.0, 28.527]], "elements": ["N", "N", "Mo", "Mo", "Mo", "Mo", "N", "N", "N", "N", "Mo", "Mo", "Mo", "Mo", "N", "N", "N", "N", "Mo", "Mo", "Mo", "Mo", "N", "N", "N", "N", "Mo", "Mo", "Mo", "Mo", "N", "N", "N", "N", "Mo", "Mo", "Mo", "Mo", "N", "N", "N", "N", "Mo", "Mo", "Mo", "Mo", "N", "N", "Rh", "Rh", "Rh", "Rh", "Rh", "Rh", "Rh", "Rh", "Rh", "Rh", "Rh", "Rh", "Rh", "Rh", "Rh", "Rh", "Rh", "Rh", "Rh", "Rh", "Rh", "Rh", "Rh", "Rh"], "positions_angstrom": [[-5.031, 4.206, 5.5], [-4.025, 1.526, 5.52], [-1.941, 2.321, 5.948], [-6.871, 5.025, 5.96], [-5.856, 2.369, 5.959], [-2.977, 4.99, 5.964], [-6.966, 0.403, 6.04], [-7.997, 3.076, 6.036], [-1.997, 0.79, 7.403], [-3.0, 3.429, 7.4], [-5.073, 4.184, 7.582], [-9.062, 4.22, 7.509], [-8.029, 1.51, 7.502], [-4.049, 1.525, 7.6], [-6.006, 2.297, 8.037], [-7.023, 4.98, 8.037], [-8.805, 2.761, 9.15], [-7.881, 0.061, 9.165], [-5.819, 0.828, 9.644], [-2.784, 3.406, 9.602], [-1.848, 0.952, 9.602], [-6.798, 3.532, 9.653], [-4.776, 4.304, 9.768], [-3.882, 1.582, 9.885], [-7.947, 4.602, 11.111], [-6.89, 1.987, 11.118], [-8.917, 2.635, 11.322], [-4.937, 2.797, 11.336], [-5.914, 5.312, 11.335], [-7.926, 0.11, 11.339], [-1.908, 0.808, 11.779], [-2.876, 3.496, 11.722], [-4.747, 1.273, 12.861], [-5.861, 3.881, 12.997], [-3.758, 4.614, 13.367], [-6.772, 1.87, 13.26], [-7.871, 4.792, 13.272], [-2.76, 2.096, 13.4], [-8.76, 2.78, 13.518], [-7.82, 0.049, 13.559], [-3.851, 3.147, 14.914], [-2.734, 0.488, 14.722], [-4.796, 1.068, 15.026], [-0.833, 1.255, 15.036], [-1.796, 3.822, 15.131], [-5.808, 3.984, 15.223], [-7.809, 4.636, 15.337], [-6.709, 2.022, 15.309], [-11.925, 3.811, 17.042], [-9.845, 2.116, 17.306], [-10.024, 5.643, 17.279], [-15.955, 3.976, 17.217], [-14.006, 2.057, 17.172], [-13.886, 5.708, 17.327], [-11.905, 5.598, 19.14], [-9.863, 3.898, 19.192], [-7.904, 2.116, 19.159], [-15.9, 5.702, 19.175], [-13.92, 3.855, 19.152], [-11.857, 2.144, 19.179], [-11.895, 3.886, 21.07], [-9.877, 2.104, 21.07], [-9.899, 5.669, 21.07], [-15.909, 3.886, 21.07], [-13.891, 2.104, 21.07], [-13.913, 5.669, 21.07], [-11.906, 5.669, 22.964], [-9.888, 3.886, 22.964], [-7.87, 2.104, 22.964], [-15.92, 5.669, 22.964], [-13.902, 3.886, 22.964], [-11.884, 2.104, 22.964]]}, "run_times": ["search of a film's placings with PET-MAD (72 atoms): 47 s on 16 vCPUs (AMD EPYC).", "r²SCAN+rVV10 relaxation of a slab, 5 runs (24 to 72 atoms): 20 to 509 s each on 16 vCPUs (AMD EPYC, Intel Xeon)."]}